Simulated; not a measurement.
{"formula": "Li2AcInS4", "space_group": "I-42m", "property": "spin–orbit splittings at the band edges", "method": {"name": "r²SCAN with spin–orbit coupling", "program": "dft", "known_error": "In our tests on 11 semiconductors with no atom heavier than tellurium, r²SCAN's split-off energies were typically 5% under the measured ones (in Carrier and Wei, arXiv:cond-mat/0403409), while its gaps are usually too narrow, and its spin splittings have had only one test against measurement (Sakano et al., arXiv:1205.3005)."}, "notes": ["The bands, and so the gap, were made self-consistent with spin–orbit coupling, with no atom moved.", "Coordinates of k are in the reciprocal axes of the conventional cell.", "The remaining notes are on the crystal's structure and ground state.", "The gap in r²SCAN is typically 20 to 30% too narrow, by our tests."], "structure": {"cell": {"a": 6.748, "c": 7.817}, "sites": [["Li", "4d", 0, 0.5, 0.25], ["In", "2a", 0, 0, 0], ["Ac", "2b", 0, 0, 0.5], ["S", "8i", 0.2117, 0.2117, 0.1793]], "relaxed_in": "r²SCAN", "starting_structure": "a calculated one from the Alexandria database"}, "values": {"r²SCAN_gap_without_the_coupling_eV": 2.93, "r²SCAN_gap_with_the_coupling_eV": 2.9, "valence_top_at": "zone-boundary point k = (0, 0, 1)", "conduction_bottom_at": "near k = (0.35, 0, 0.01)", "valence_spin_splitting_meV": 0, "valence_spin_splitting_coefficient_α_eV_Å": "under 0.05", "conduction_spin_splitting_meV": 72}, "ground_state": {"method": "r²SCAN", "program": "dft", "energy_above_hull_meV_per_atom": 23, "magnetic_order": "none"}, "notes_on_the_results": {"notes": ["Without the coupling, neither edge is a threefold level that lies clear of the other bands, so no split-off energy is given.", "Spins at the valence edge: the band's two branches lie within 1 meV of each other. Near the zone-boundary point k = (0, 0, 1) they have no splitting that is linear in k, or one with a coefficient under 0.05 eV Å. The fit gives about 0.024, which is too small to be resolved here.", "Spins at the conduction edge: the band's two branches lie 72 meV apart. The edge is a valley away from the k-points at which time reversal makes them meet, so it has no linear coefficient."]}, "run_times": {"this_property": ["r²SCAN+SOC single point with band energies (8 atoms, 75 k-points, with a search for the band edges over many further k-points): 26 s on 16 vCPUs (AMD EPYC)."]}}